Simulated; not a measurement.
{"material": "amorphous In₅₃Al₃₀Ga₁₁Si₆ oxide", "nominal_atomic_percent": {"Al": 11.86, "Ga": 4.35, "In": 20.95, "O": 60.47, "Si": 2.37}, "how_its_cells_were_made": "The learned potential PET-MAD-S 1.6 cooled 6 melts of about 102 atoms (starting temperature 3300 to 3700 K) at 73 to 80 K/ps, with its pressure corrected to DFT's, to 45% of their starting temperature, and then to 300 K in a few ps. VASP, in r²SCAN+rVV10 without spin, then relaxed each glass's atoms and volume at 0 K. Springs kept the hot anions from pairing. So fast a quench leaves more disorder than a real glass has, and the composition may really crystallise or unmix.", "cells": 6, "density": {"method": "The volume that VASP's r²SCAN+rVV10 gave after the learned potential's quench.", "known_error": "It was 4% from the measured density (root mean square) in 45 oxide glasses and dense films.", "g_per_cm3": 5.49}, "thermal_conductivity": {"method": "Calculated by the harmonic theory of Allen and Feldman, in r²SCAN+rVV10 without spin, by our plane-wave PAW DFT code. That relaxed each cell's atoms again at its volume, to 0.003 eV/Å, and found its force constants by perturbation theory, at 500 eV and Γ. They were interpolated to 4×4×4 wavevectors, with the long-ranged forces of the Born charges. A mode's diffusivity sums its couplings to the others by the heat flux, and we gave that sum's delta function a Gaussian's standard deviation of 1.2 meV, which is four spacings of the lower half of the modes. The modes have Bose–Einstein statistics, and the structure is frozen at every temperature. Anharmonicity, the long free paths of sound waves, any electrons' heat and a film's interfaces are left out.", "known_error": "It usually reads low, and it failed its check on films. For about 55 bulk oxide glasses at room temperature, it gave a median 0.8 of the measured value, and 0.65 to 1.1 for eight in ten. About a quarter of those were measured as diffusivities, which we multiplied by our own heat capacities. For 19 oxide and nitride films the median was 0.8 too, but that range was 0.5 to 1.6, and it predicted the changes between one laboratory's films no better than assuming none. In–Zn and In–Ga–Zn oxides read 0.45 to 0.75, and no oxide of Hf or Zr could be checked. Other temperatures are nearly unchecked, and the cold values can be much lower still, as Si₃N₄'s was at 100 K.", "numerical_tests": "In tests on three to fourteen oxide cells each, other k-points, a higher cutoff or HSE06 moved the value at 300 K by under 2%. Twice the atoms moved Al₂O₃'s by 2%, and SiO₂'s by −1 ± 8%. VASP's force constants, with our own sum, agreed within 3% in two cells.", "at_300_k_w_per_m_k": 0.784, "its_standard_error_over_the_cells": 0.008, "by_cell_at_300_k_w_per_m_k": {"1": 0.792, "2": 0.811, "3": 0.781, "4": 0.778, "5": 0.749, "6": 0.79}, "thermal_diffusivity_at_300_k_mm2_per_s": 0.319, "by_temperature_w_per_m_k": {"100 K": 0.414, "150 K": 0.558, "200 K": 0.66, "250 K": 0.732, "300 K": 0.784, "400 K": 0.848, "500 K": 0.884, "600 K": 0.906}}, "minimum_thermal_conductivity": {"method": "Cahill and Pohl's formula, for comparison, with the speeds of sound from Voigt's averages of VASP's r²SCAN+rVV10 elastic constants. For those a learned potential proposed how the ions follow a strain.", "known_error": "For about 75 oxides and nitrides, the value at 300 K was a median 1.0 times the measured one, and 0.7 to 1.6 for eight in ten. Such cells' Young's moduli average about a fifth under the measured ones, so the speeds are probably a tenth low.", "longitudinal_and_transverse_speeds_km_per_s": [5.38, 2.78], "at_300_k_w_per_m_k": 1.0, "at_high_temperature_w_per_m_k": 1.1}, "thermodynamics": {"method": "Our harmonic sums over the same r²SCAN+rVV10 modes of our DFT code, at constant volume.", "known_error": "They weren't checked against measurements. They leave out anharmonicity, expansion, the glass transition and the configurational entropy.", "heat_capacity_j_per_g_k": {"100 K": 0.182, "150 K": 0.274, "200 K": 0.348, "250 K": 0.405, "300 K": 0.448, "400 K": 0.505, "500 K": 0.538, "600 K": 0.559}, "vibrational_entropy_at_300_k_j_per_k_and_mole_of_atoms": 19.0, "zero_point_energy_mev_per_atom": 73.3}, "vibrations": {"method": "Our sums over the same harmonic r²SCAN+rVV10 modes and Allen–Feldman diffusivities of our DFT code, with the cells pooled. A participation ratio is 1 where all atoms share a mode's energy equally.", "known_error": "They weren't checked against measurements. In four cells of various glasses, VASP's wavenumbers agreed within about 5 cm⁻¹ (root mean square). So small a cell describes the lowest band poorly, and overstates a localised mode's participation ratio.", "columns": ["per cent of the modes", "their mean diffusivity in mm²/s", "per cent of the conductivity at 300 K", "their mean participation ratio at Γ", "per cent of the infrared intensity at Γ, by the Born charges of every cell"], "by_wavenumber_per_cm": {"0 to 100": [8.9, 0.564, 21.4, 0.2, 1.2], "100 to 200": [18.1, 0.407, 30.3, 0.32, 6.0], "200 to 300": [14.6, 0.297, 16.6, 0.39, 9.0], "300 to 400": [13.2, 0.243, 10.9, 0.35, 11.6], "400 to 500": [12.2, 0.247, 8.9, 0.32, 17.2], "500 to 600": [11.4, 0.23, 6.6, 0.27, 19.6], "600 to 700": [8.9, 0.178, 3.2, 0.19, 12.2], "700 to 800": [7.0, 0.134, 1.5, 0.12, 10.4], "800 to 900": [3.3, 0.107, 0.5, 0.07, 5.7], "900 to 1000": [1.9, 0.065, 0.1, 0.05, 4.8], "1000 to 1100": [0.6, 0.042, 0.0, 0.02, 2.2]}}, "dielectric_response": {"method": "Perturbation theory in r²SCAN+rVV10 by our DFT code, on a shifted 2×2×2 mesh, with the ions' part from the harmonic modes at Γ. One soft mode can dominate that part in a cell, so these are medians over every cell.", "known_error": "These weren't themselves checked against measurements. In 356 oxide cells both constants were a median 2% above those of a method in VASP, whose static constant erred by about 25% against measured oxides. That one was 1.6 to 1.8 times too high for five of nine films with much La or Zr, and only 0.4 to 0.6 of the four highest measured constants, those of Nb₂O₅, SrTa₂O₆, LaLuO₃ and a bismuth borate.", "electronic_dielectric_constant": 3.71, "static_dielectric_constant": 13.3, "mean_born_charges_e": {"Al": 2.8, "Ga": 2.92, "In": 3.22, "O": -2.01, "Si": 3.25}}, "run_times": ["r²SCAN+rVV10 relaxation, perturbation theory with a field and Allen–Feldman sums in our DFT code, 6 runs (101 to 104 atoms): 511 to 647 s each on 16 vCPUs (AMD EPYC)."]}